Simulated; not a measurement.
{"formula": "C4H2CuN2O2", "space_group": "C2/c", "property": "relaxed structure and formation energy", "method": {"name": "r²SCAN+rVV10", "program": "dft", "known_error": "On molecular and organic crystals with hydrogen in our tests, none with a Hubbard U, it put 14 formation energies 0.1 eV per atom below their measured enthalpies, and made volumes 5% too small, on average. Its competing phases and elements may have used any of our builds. Put on one zero, their energies agreed within 0.13 meV per atom in nine of ten, but about one magnetic run in fifty ended in another state."}, "notes": ["The hull is built from a list of measured and predicted phases of these elements, in the same method. Most of those were relaxed by a learned potential and then loosely by DFT, which in a few left the potential's cell as it was.", "In our tests the cohesive energies of 22 transition metals missed by 0.4 eV per atom on average, and a compound carries its elements' errors in proportion.", "An organic compound can lie far above the hull and still keep, since its bonds change only over high barriers.", "The groups are judged by their atoms' distances, and leave out bonds to metals.", "A label such as C1 counts that element's sites, in the structure's order.", "The formation energy is relative to fcc Cu, graphite, O₂ molecules, N₂ molecules and H₂ molecules.", "Our list of phases has no other structure of this formula, so none was compared.", "r²SCAN binds monovalent Cu in oxides too weakly against divalent Cu and the metal, by about 0.1 eV for each Cu atom in our test against measurement. So it makes Cu₂O unstable against CuO and Cu, though the real one is stable.", "Without a U, the gap in r²SCAN+rVV10 of a compound with moments on an open d shell can be several times too narrow.", "r²SCAN+rVV10 can choose the wrong magnetic order, or give one to a crystal that really has none."], "values": {"formation_energy_eV_per_atom": -0.267, "energy_above_hull_meV_per_atom": 251, "cohesive_energy_eV_per_atom": 5.26, "band_gap_eV": 1.8, "gap_is_direct": true, "least_direct_gap_eV": 1.8, "density_g_per_cm3": 2.5, "volume_Å3_per_atom": 10.47, "magnetic_order": "antiferromagnetic", "kind_of_order_is_decided_in_this_method": true, "net_moment_μB_per_formula_unit": 0.0, "covalent_groups_of_non_metals_per_formula_unit": {"C4H2N2O2": 1}, "dimensions_of_bonding": 2, "is_polar": false, "nearest_neighbours_Å": {"C–H": 1.08, "C–O": 1.23, "N–N": 1.33, "C–N": 1.35, "Cu–N": 1.92}, "neighbours": {"Cu": "2 N at 1.92 and 1.93 Å and 3 O (1 at 1.98, 1 at 2.00 and 1 at 2.72 Å) [CuN₂O₂ square, angles 82 to 98°; 1 more O at 2.87 Å]", "C1": "1 H at 1.08 Å and 2 C at 1.39 Å (C–C–C 104°)", "C2": "1 H at 1.08 Å, 1 N at 1.35 Å and 1 C at 1.39 Å (N–C–C 110°)", "C3": "1 N at 1.35 Å and 2 C at 1.39 and 1.46 Å", "C4": "2 O at 1.23 and 1.32 Å (122° apart) and 1 C at 1.46 Å", "O1": "1 C at 1.23 Å and 1 Cu at 2.72 Å (C–O–Cu 93°)", "O2": "1 C at 1.32 Å and 2 Cu at 1.98 and 2.00 Å", "N1 and N2": "1 N at 1.33 Å, 1 C at 1.35 Å (N–N–C 108 to 109°) and 1 Cu at 1.92 to 1.93 Å", "H1 and H2": "1 C at 1.08 Å"}, "shortest_distances_of_other_pairs_Å": {"Cu–C": 2.76, "Cu–Cu": 3.62}, "lowest_mixture_of_other_formulas": [{"formula": "C3H3O3N3", "space_group": "C2/c", "share_of_atoms": 0.727, "formation_energy_eV_per_atom": -0.711, "structure_is_from": "the Materials Project"}, {"formula": "C", "share_of_atoms": 0.182}, {"formula": "Cu", "share_of_atoms": 0.091}], "energy_above_that_mixture_meV_per_atom": 251}, "measured": ["Measured at an unlisted temperature: a = 15.475 Å, b = 4.904 Å, c = 12.975 Å and β = 102.42° (Feng et al., Dalton transactions, 2016; COD 7038333). The relaxed volume is 4.2% smaller. In the measured cell, the relaxed fractional coordinates put every atom but H within 0.10 Å of its measured place, and every H within 0.22 Å. A measured place of H is often rough, above all where it was found with X-rays, which hardly see H and put it too near the atom that it is bonded to.", "Measured: volume 10.93 Å³/atom (293 K, diffraction)."], "structure": {"cell": {"a": 15.058, "b": 4.832, "c": 12.88, "beta": 100.56}, "sites": [["Cu", "8f", 0.2415, 0.168, 0.3526], ["C", "8f", 0.0829, 0.215, 0.9424], ["C", "8f", 0.1089, 0.3916, 0.8686], ["C", "8f", 0.1353, 0.3, 0.0377], ["C", "8f", 0.1485, 0.1958, 0.1456], ["O", "8f", 0.1141, -0.0164, 0.1724], ["O", "8f", 0.2053, 0.3468, 0.2131], ["N", "8f", 0.1731, 0.4319, 0.4174], ["N", "8f", 0.1886, 0.4875, 0.5204], ["H", "8f", 0.0331, 0.0531, 0.9277], ["H", "8f", 0.0876, 0.3969, 0.7843]], "relaxed_in": "r²SCAN+rVV10", "before_relaxation": {"source": "a measured one from the Crystallography Open Database", "space_group": "C2/c", "cell": {"a": 15.475, "b": 4.904, "c": 12.975, "beta": 102.42}, "sites": [["Cu", "8f", 0.2407, 0.1701, 0.3515], ["C", "8f", 0.0831, 0.2275, 0.9389], ["C", "8f", 0.1093, 0.3969, 0.8664], ["C", "8f", 0.1357, 0.3117, 0.0345], ["C", "8f", 0.1492, 0.2077, 0.1431], ["O", "8f", 0.115, 0.0001, 0.1683], ["O", "8f", 0.2063, 0.3536, 0.2117], ["N", "8f", 0.1734, 0.4283, 0.4143], ["N", "8f", 0.1888, 0.4844, 0.519], ["H", "8f", 0.0407, 0.0903, 0.9268], ["H", "8f", 0.086, 0.392, 0.7941]]}}, "notes_on_the_results": {"notes": ["DFT reaches this structure both by itself and after a learned potential has taken the relaxation's first steps. No distortion of lower symmetry was looked for, except any that an order of spins or orbitals brings, so the crystal may be unstable against one.", "Through its 3 O and 2 N, Cu shares corners with 2 Cu (Cu–O–Cu 131°). That count leaves out C.", "The strongest bonds, judged by their lengths, form layers, and the shortest contact between those is H–H at 2.33 Å. Between atoms other than H it is C–O at 3.21 Å.", "The band gap is direct, at a point near k = (0, 0.4, 0). The valence bands are as high at the zone-boundary point k = (0.5, 0.5, 0), to within 0.01 eV. The conduction bands are as low at a point near k = (1, 0.33, 0), to within 0.01 eV. Here k is in the reciprocal axes of the conventional cell."]}, "run_times": {"relaxation_and_ground_state": ["The learned potential PET-MAD, first guess at the structure, which DFT may not use (44 atoms): 19 s on 4 vCPUs (Intel Xeon).", "r²SCAN+rVV10 single point, 20 runs: from 9 s (44 atoms, 30 k-points, light settings) to 36 s (44 atoms, 120 k-points, spin-polarised) on 16 vCPUs (AMD EPYC), summing to 6.3 min.", "r²SCAN+rVV10 relaxation, 6 runs (44 atoms, spin-polarised): from 25 s (48 k-points, 2 steps) to 80 s (48 k-points, 15 steps) on 16 vCPUs (AMD EPYC), summing to 4.9 min.", "r²SCAN+rVV10 single point with band energies, 2 runs (44 atoms, 96 k-points, spin-polarised): 72 s (bands at 32 k-points) and 76 s (bands at 51 k-points) on 16 vCPUs (AMD EPYC).", "Together these used 3.7 vCPU-hours."]}}